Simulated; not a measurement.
{"series": "ZrO2 with 4 X on cation sites and 2 anion vacancies, in a cell of 32 formula units, with the dopants filling adjacent cation planes in turn, normal to the polar phase's b axis, stress-free", "what_changes": "the element X", "about": "These values are gathered from the members' own records, and the series may have further members that aren't given here. A pair of members is compared in the methods that have both. The methods disagree on it if two put it in opposite orders, each by more than any stated margin, and it's otherwise too close to tell if one is within that margin. Signs are counted likewise. A percentage is null where the mean size is within the margin. Agreement between methods doesn't show that they're right.", "quantities": [{"quantity": "the monoclinic (P2₁/c) phase's energy over the polar phase's, in meV per formula unit", "methods_and_checks": ["DFT, from structures that the learned potential PET-MAD proposed. Each semilocal functional has its own relaxations, and any other method is a single point on those of r²SCAN+rVV10. The nearest checks against measurements follow, for r²SCAN+rVV10. The tetragonal phase's energy over the monoclinic's at 0 K, against the heats of that change in hot HfO2 and ZrO2: 28% too high on 2 values (mark 30%); the change is 98% off. This missed our marks. Whether the dopants with which one lab found a high remanent polarisation (Y, La, Sr, Ba, Nd, Sm and Er) favour polar over monoclinic HfO2, at 6.25%, more than those with a low one (Al, Ga, In, Mg, Co and Ni): 42 of 42 pairs go the right way. This met our marks. The order within either group wasn't tested. Which way HfO2's phases move with more Y, Sr, Ba, Mg or Ce, against experiment: 5 of 6 go the right way. This met our marks. The wrong one is Mg's."], "members": [{"member": "Al", "note": "The polar phase isn't kept in LDA. Its own record lists a doubt. The cell that is listed as the polar phase is strongly distorted, and lies 43% of the way to the tetragonal phase. The cell that is listed as the monoclinic phase is strongly distorted, and lies 26% of the way to the tetragonal phase.", "r²SCAN": -48.7, "PBEsol": -47.6, "HSE06": -64.4}, {"member": "Y", "note": "Its own record lists a doubt. The cell that is listed as the polar phase is strongly distorted, and lies 34% of the way to the tetragonal phase.", "r²SCAN": -15.0, "PBEsol": -18.7, "LDA": -2.2, "HSE06": -26.1}, {"member": "La", "note": "The polar phase isn't kept in r²SCAN.", "PBEsol": -15.8, "LDA": -2.5, "HSE06": -28.2}]}, {"quantity": "the tetragonal (P4₂/nmc) phase's energy over the polar phase's, in meV per formula unit", "methods_and_checks": ["DFT, from structures that the learned potential PET-MAD proposed. Each semilocal functional has its own relaxations, and any other method is a single point on those of r²SCAN+rVV10. The nearest checks against measurements follow, for r²SCAN+rVV10. The tetragonal phase's energy over the monoclinic's at 0 K, against the heats of that change in hot HfO2 and ZrO2: 28% too high on 2 values (mark 30%); the change is 98% off. This missed our marks. Whether the dopants with which one lab found a high remanent polarisation (Y, La, Sr, Ba, Nd, Sm and Er) favour polar over monoclinic HfO2, at 6.25%, more than those with a low one (Al, Ga, In, Mg, Co and Ni): 42 of 42 pairs go the right way. This met our marks. The order within either group wasn't tested. Which way HfO2's phases move with more Y, Sr, Ba, Mg or Ce, against experiment: 5 of 6 go the right way. This met our marks. The wrong one is Mg's."], "members": [{"member": "Al", "note": "The polar phase isn't kept in LDA. Its own record lists a doubt. The cell that is listed as the polar phase is strongly distorted, and lies 43% of the way to the tetragonal phase.", "r²SCAN": -26.7, "PBEsol": -29.6, "HSE06": -26.1}, {"member": "Y", "note": "Its own record lists a doubt. The cell that is listed as the polar phase is strongly distorted, and lies 34% of the way to the tetragonal phase.", "r²SCAN": -14.1, "PBEsol": -20.8, "LDA": -35.6, "HSE06": -13.7}, {"member": "La", "note": "The polar phase isn't kept in r²SCAN. Its own record lists a doubt. The cell that is listed as tetragonal is so only on average. It has distorted with the cell's own period, and only 29% of the Hf and Zr that could have eight bonds keep them. An undistorted tetragonal phase would lie higher.", "PBEsol": -34.9, "LDA": -45.1, "HSE06": -30.8}]}, {"quantity": "the polar phase's gap, in eV", "methods_and_checks": ["DFT, from structures that the learned potential PET-MAD proposed. Each semilocal functional has its own relaxations, and any other method is a single point on those of r²SCAN+rVV10. The gap counts a defect's level. The nearest checks against measurements follow. The HSE06 gap, against a film of Hf0.5Zr0.5O2: 6% too high on 1 value (mark 10%). This met our marks."], "members": [{"member": "Al", "note": "The polar phase isn't kept in LDA. Its own record lists a doubt. The cell that is listed as the polar phase is strongly distorted, and lies 43% of the way to the tetragonal phase.", "r²SCAN+rVV10": 4.13, "r²SCAN": 4.15, "PBEsol": 3.64, "HSE06": 5.27}, {"member": "Y", "note": "Its own record lists a doubt. The cell that is listed as the polar phase is strongly distorted, and lies 34% of the way to the tetragonal phase.", "r²SCAN+rVV10": 4.25, "r²SCAN": 4.28, "PBEsol": 3.76, "LDA": 3.76, "HSE06": 5.36}, {"member": "La", "note": "The polar phase isn't kept in r²SCAN.", "r²SCAN+rVV10": 3.87, "PBEsol": 3.51, "LDA": 3.49, "HSE06": 5.01}], "agreement": {"margin": 0.03, "all methods": {"on_each_member's_sign": {"agree": 3, "disagree": 0}, "on_each_pair's_order": {"agree": 3, "disagree": 0}}, "PBEsol against r²SCAN+rVV10": {"on_each_member's_sign": {"agree": 3, "disagree": 0}, "on_each_pair's_order": {"agree": 3, "disagree": 0}, "mean_difference": -0.447, "mean_absolute_difference_as_percent_of_the_mean_size": 10.9, "mean_absolute_difference_in_changes_between_members_as_percent_of_their_mean_size": 34.2}, "HSE06 against r²SCAN+rVV10": {"on_each_member's_sign": {"agree": 3, "disagree": 0}, "on_each_pair's_order": {"agree": 3, "disagree": 0}, "mean_difference": 1.13, "mean_absolute_difference_as_percent_of_the_mean_size": 27.7, "mean_absolute_difference_in_changes_between_members_as_percent_of_their_mean_size": 7.9}, "r²SCAN against r²SCAN+rVV10": {"on_each_member's_sign": {"agree": 2, "disagree": 0}, "on_each_pair's_order": {"agree": 1, "disagree": 0}, "mean_difference": 0.025, "mean_absolute_difference_as_percent_of_the_mean_size": 0.6, "mean_absolute_difference_in_changes_between_members_as_percent_of_their_mean_size": 8.3}, "LDA against r²SCAN+rVV10": {"on_each_member's_sign": {"agree": 2, "disagree": 0}, "on_each_pair's_order": {"agree": 1, "disagree": 0}, "mean_difference": -0.435, "mean_absolute_difference_as_percent_of_the_mean_size": 10.7, "mean_absolute_difference_in_changes_between_members_as_percent_of_their_mean_size": 28.9}}}, {"quantity": "the barrier to uniform reversal across the cation planes, in meV per formula unit", "methods_and_checks": ["DFT, from structures that the learned potential PET-MAD proposed. Each semilocal functional has its own relaxations, and any other method is a single point on those of r²SCAN+rVV10. A barrier is its top over the starting state, so it leaves out the larger climb from any lower structure on the way. Barriers have no measured values. The nearest checks against measurements follow, for r²SCAN+rVV10. The steepest slope of a uniform reversal's energy against its polarisation, on the route where it's least, against the coercive fields along c of (111) HfO2 films with Ce, Y or Zr: 7.7 times as large on 5 values (mark 50%). This missed our marks. Films switch by nuclei and moving walls."], "members": [{"member": "Al", "note": "The polar phase isn't kept in LDA. Its own record lists a doubt. The cell that is listed as the polar phase is strongly distorted, and lies 43% of the way to the tetragonal phase. On the route across the cation planes, in r²SCAN+rVV10, r²SCAN and PBEsol, an atom ends on another site than its own, as when it fills a vacancy. That hop is part of the route's energies and of the charge that it moves.", "r²SCAN+rVV10": 158.7, "r²SCAN": 169.6, "PBEsol": 156.0, "HSE06": 184.8}, {"member": "Y", "note": "No value, as the reversed state distorted past our own limits for counting it as that phase, or changed its variant."}, {"member": "La", "note": "The polar phase isn't kept in r²SCAN. Its own record lists a doubt. In LDA, the reversed state of the route across the cation planes relaxed to a structure nearer to the tetragonal phase. On the route across the cation planes, in r²SCAN+rVV10 and PBEsol, an atom ends on another site than its own, as when it fills a vacancy. That hop is part of the route's energies and of the charge that it moves.", "r²SCAN+rVV10": 114.5, "PBEsol": 117.9, "HSE06": 136.5}], "agreement": {"margin": 2.0, "all methods": {"on_each_member's_sign": {"agree": 2, "disagree": 0}, "on_each_pair's_order": {"agree": 1, "disagree": 0}}, "PBEsol against r²SCAN+rVV10": {"on_each_member's_sign": {"agree": 2, "disagree": 0}, "on_each_pair's_order": {"agree": 1, "disagree": 0}, "mean_difference": 0.35, "mean_absolute_difference_as_percent_of_the_mean_size": 2.2, "mean_absolute_difference_in_changes_between_members_as_percent_of_their_mean_size": 13.8}, "HSE06 against r²SCAN+rVV10": {"on_each_member's_sign": {"agree": 2, "disagree": 0}, "on_each_pair's_order": {"agree": 1, "disagree": 0}, "mean_difference": 24.1, "mean_absolute_difference_as_percent_of_the_mean_size": 17.6, "mean_absolute_difference_in_changes_between_members_as_percent_of_their_mean_size": 9.3}}}, {"quantity": "the barrier on the lowest free path found, in meV per formula unit", "methods_and_checks": ["DFT, from structures that the learned potential PET-MAD proposed. Each semilocal functional has its own relaxations, and any other method is a single point on those of r²SCAN+rVV10. A barrier is its top over the starting state, so it leaves out the larger climb from any lower structure on the way. On a free path the rows of atoms needn't reverse in step, so its barrier depends on the cell's size. The main method is r²SCAN+rVV10. The other methods have only the saddle that is highest in the main one. Barriers have no measured values. The nearest checks against measurements follow, for r²SCAN+rVV10. The steepest slope of a uniform reversal's energy against its polarisation, on the route where it's least, against the coercive fields along c of (111) HfO2 films with Ce, Y or Zr: 7.7 times as large on 5 values (mark 50%). This missed our marks. Films switch by nuclei and moving walls."], "members": [{"member": "Al", "note": "The polar phase isn't kept in LDA. Not every route had a reversed state to search towards. The free path began as the route across the cation planes. Its own record lists a doubt. The cell that is listed as the polar phase is strongly distorted, and lies 43% of the way to the tetragonal phase. In PBEsol no saddle was found near the free path's top, so it has no value there. On the route across the cation planes, in r²SCAN+rVV10, r²SCAN and PBEsol, an atom ends on another site than its own, as when it fills a vacancy. That hop is part of the route's energies and of the charge that it moves.", "r²SCAN+rVV10": 86.7, "r²SCAN": 86.0, "HSE06": 88.7}, {"member": "Y", "note": "Not every route had a reversed state to search towards. The free path began as the route by the tetragonal structure. Its own record lists a doubt. The cell that is listed as the polar phase is strongly distorted, and lies 34% of the way to the tetragonal phase. On the route by the tetragonal structure, in r²SCAN+rVV10, r²SCAN, PBEsol and LDA, an atom ends on another site than its own, as when it fills a vacancy. That hop is part of the route's energies and of the charge that it moves.", "r²SCAN+rVV10": 5.1, "r²SCAN": 6.8, "PBEsol": 4.7, "LDA": 0.5, "HSE06": 7.2}, {"member": "La", "note": "The polar phase isn't kept in r²SCAN. Not every route had a reversed state to search towards.", "r²SCAN+rVV10": 34.3, "PBEsol": 32.5, "LDA": 33.9, "HSE06": 31.2}], "agreement": {"margin": 2.0, "all methods": {"on_each_member's_sign": {"agree": 2, "disagree": 0, "too_close_to_tell": 1}, "on_each_pair's_order": {"agree": 3, "disagree": 0}}, "HSE06 against r²SCAN+rVV10": {"on_each_member's_sign": {"agree": 3, "disagree": 0}, "on_each_pair's_order": {"agree": 3, "disagree": 0}, "mean_difference": 0.333, "mean_absolute_difference_as_percent_of_the_mean_size": 5.7, "mean_absolute_difference_in_changes_between_members_as_percent_of_their_mean_size": 6.4}, "r²SCAN against r²SCAN+rVV10": {"on_each_member's_sign": {"agree": 2, "disagree": 0}, "on_each_pair's_order": {"agree": 1, "disagree": 0}, "mean_difference": 0.5, "mean_absolute_difference_as_percent_of_the_mean_size": 2.6, "mean_absolute_difference_in_changes_between_members_as_percent_of_their_mean_size": 2.9}, "PBEsol against r²SCAN+rVV10": {"on_each_member's_sign": {"agree": 2, "disagree": 0}, "on_each_pair's_order": {"agree": 1, "disagree": 0}, "mean_difference": -1.1, "mean_absolute_difference_as_percent_of_the_mean_size": 5.6, "mean_absolute_difference_in_changes_between_members_as_percent_of_their_mean_size": 4.8}, "LDA against r²SCAN+rVV10": {"on_each_member's_sign": {"agree": 1, "disagree": 0, "too_close_to_tell": 1}, "on_each_pair's_order": {"agree": 1, "disagree": 0}, "mean_difference": -2.5, "mean_absolute_difference_as_percent_of_the_mean_size": 12.7, "mean_absolute_difference_in_changes_between_members_as_percent_of_their_mean_size": 14.4}}}, {"quantity": "the polarisation that reverses across the cation planes, in μC/cm²", "methods_and_checks": ["DFT, from structures that the learned potential PET-MAD proposed. Each semilocal functional has its own relaxations, and any other method is a single point on those of r²SCAN+rVV10. The nearest checks against measurements follow, for r²SCAN+rVV10. The polarisation by the tetragonal route, against spontaneous ones inferred from Y-doped HfO2 films: 12% off on 3 values (mark 20%). This met our marks. That polarisation, against √3 times the remanent one of (111) HfO2 films with Ce, Y or Zr: 2.1 times as large on 5 values (mark 20%); the changes are 46% off; 2 of 2 go the right way. This missed our marks. A remanent value counts only the part of a film that is polar and switches."], "members": [{"member": "Al", "note": "The polar phase isn't kept in LDA. Its own record lists a doubt. The cell that is listed as the polar phase is strongly distorted, and lies 43% of the way to the tetragonal phase. On the route across the cation planes, in r²SCAN+rVV10, r²SCAN and PBEsol, an atom ends on another site than its own, as when it fills a vacancy. That hop is part of the route's energies and of the charge that it moves.", "r²SCAN+rVV10": 79.4, "r²SCAN": 80.1, "PBEsol": 78.6}, {"member": "Y", "note": "No value, as the reversed state distorted past our own limits for counting it as that phase, or changed its variant."}, {"member": "La", "note": "The polar phase isn't kept in r²SCAN. Its own record lists a doubt. In LDA, the reversed state of the route across the cation planes relaxed to a structure nearer to the tetragonal phase. On the route across the cation planes, in r²SCAN+rVV10 and PBEsol, an atom ends on another site than its own, as when it fills a vacancy. That hop is part of the route's energies and of the charge that it moves.", "r²SCAN+rVV10": 65.2, "PBEsol": 67.7}], "agreement": {"margin": 0.3, "all methods": {"on_each_member's_sign": {"agree": 2, "disagree": 0}, "on_each_pair's_order": {"agree": 1, "disagree": 0}}, "PBEsol against r²SCAN+rVV10": {"on_each_member's_sign": {"agree": 2, "disagree": 0}, "on_each_pair's_order": {"agree": 1, "disagree": 0}, "mean_difference": 0.85, "mean_absolute_difference_as_percent_of_the_mean_size": 2.3, "mean_absolute_difference_in_changes_between_members_as_percent_of_their_mean_size": 23.2}}}]}